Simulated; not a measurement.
{"formula": "SrHg2O2Cl2", "space_group": "P2_1/c", "property": "point defect", "of": {"defect": "interstitial H"}, "method": {"name": "r²SCAN supercell at one k-point, searched from several starting structures in PBEsol, corrected for its size, and set against HSE06's band edges", "program": "VASP 6.6.1, with our DFT code for the band edges and the permittivity, and pydefect 0.10.1 for the correction"}, "notes": ["Charges from +1 to −1 were calculated, in a supercell of 56 atoms whose images lie 10.9 Å apart. There, at one mean-value k-point, away from Γ, VASP relaxed 14 defect structures with PBEsol, and then, with r²SCAN, the best at each charge that the defect held. A relaxation stops, often at its first step in the second functional, once it is predicted to gain under 4 meV more in the first or 8 meV in the second, and that gain is counted. One that runs out of steps may have up to 50 meV left. The size correction (after Kumagai and Oba) uses a static permittivity of 9.7 to 10.9 by axis.", "Only its likeliest places were calculated, so a lower one may have been missed. Only the nearest neighbours are listed, so longer bonds may be left out. HSE06 often makes so wide a gap too narrow, by a few tenths of an eV or, in the widest, by over 2 eV, so levels may lie further from one edge or both than is given, and one just inside the true gap may be missed. The edges' error also passes into the formation energies of charged states, and of those with a shallow or localised carrier.", "The remaining notes are on the crystal's structure and ground state.", "The gap in r²SCAN is typically 20 to 30% too narrow, by our tests."], "caution": "Some of these results are doubtful; see the notes after them.", "values": {"host_band_gap_eV": 3.08, "stable_charges": [1, 0], "further_charges_may_be_stable": true, "transition_levels": [{"charges": "+1/0", "above_valence_band_eV": null, "below_conduction_band_eV": null}], "formation_energy_with_fermi_level_at_valence_band_top_eV": {"+1": -1.03, "0": null, "-1": 4.55}, "formation_energy_with_fermi_level_in_mid_gap_eV": 0.51, "growth_for_these_energies": {"chemical_potentials_from_elements_at_0_K_eV": {"H": -1.32}, "in_equilibrium_with": ["elemental Hg", "solid SrCl₂ from the Materials Project", "solid HgCl from the Materials Project", "solid Sr(OH)Cl from the Materials Project"]}, "unpaired_electrons": {"+1": 0, "0": 1}}, "structure": {"cell": {"a": 8.297, "b": 7.103, "c": 11.597, "beta": 122.32}, "sites": [["Sr", "4e", 0.1523, 0.1236, 0.3752], ["Hg", "4e", 0.233, 0.5629, 0.6051], ["Hg", "4e", 0.397, 0.6696, 0.3658], ["O", "4e", 0.1522, 0.6827, 0.7288], ["O", "4e", 0.3266, 0.0767, 0.9972], ["Cl", "4e", 0.0924, 0.1777, 0.6273], ["Cl", "4e", 0.4572, 0.6024, 0.1137]], "relaxed_in": "r²SCAN", "starting_structure": "a calculated one from the Materials Project"}, "ground_state": {"method": "r²SCAN", "program": "our DFT code", "energy_above_hull_meV_per_atom": 0, "magnetic_order": "none"}, "notes_on_the_results": {"notes": ["Aligned by the mean electrostatic potential, HSE06's valence-band top lies 0.58 eV below r²SCAN's, and its conduction-band bottom 0.34 eV above r²SCAN's, whose gap is 2.16 eV with the supercell's settings. These values leave out spin–orbit coupling, which narrows the ground state's gap by 0.03 eV. Unless it is said below, a deep level stays put while those edges move, so its depth changes by that edge's shift.", "It isn't known whether the defect can turn negative.", "At a charge of +1, it has 1 O at 0.98 Å. At a charge of 0 the defect has the localised electron. 40% of its orbital is on one Hg, with 34% in all on three O nearby. The Hg's 3 bonds to O, of 2.10 to 2.37 Å, lengthen by between 0.09 and 0.33 Å. The Hg moves 0.25 Å relative to those neighbours.", "At a charge of −1 it or the atoms near it can rearrange, but the best such structure that was found misses being stable by 0.01 eV where it comes nearest: it has 1 Hg at 1.59 Å, and one O atom has moved 1.4 Å away from it.", "By these energies the crystal can't form from Cl₂ and O₂ at 1000 K and 1 bar (−1.20 eV for Cl and −1.10 eV for O), so the growth that needs the least of those gases is taken, whether or not it is the best. From H₂ gas at 1000 K and 1 bar, whatever else that would form, H⁺ costs −1.64 eV with the Fermi level at the valence-band top.", "The following capture's numbers are only for information, and aren't settled, since the energy of one of its two charges isn't. At a charge of 0 the defect can capture a hole from the valence-band top, which frees 2.48 eV. The atoms then move, by 5.6 amu^½ Å in mass-weighted distance, and give 0.90 eV to phonons, so the emission peaks at 1.59 eV. Of that relaxation, 0.26 eV is the correction for the cell's size, mostly for the ions' polarisation beyond it. The motion and its forces are only those within the cell. By the forces that set off that motion, the phonons' mean energy is 37 meV, and so the Huang–Rhys factor is 24. That makes the band 0.43 eV wide at half its height in the cold, and 0.55 eV at 300 K. The two states' parabolas cross 0.70 eV up, which is the classical barrier to capture without light. Any error in HSE06's gap passes into these energies.", "At a charge of 0 the electron is loosely trapped. In our tests such ones came out up to 1.1 eV deeper than in HSE06, so that charge's energy and levels aren't settled.", "These numbers aren't settled, and are only for information. With the Fermi level at the valence-band top, the formation energy came out at 1.46 eV at a charge of 0. A localised carrier's energy is from an orbital of the distorted cell without it, and moves with its band edge from r²SCAN to HSE06. Counted from the valence-band top, the runs put the level (+1/0) at 2.48 eV.", "Steam and hydrogen's other gaseous compounds are counted only as solids at 0 K, so in a crystal that hydrogen reduces easily the true formation energy is higher. With the Fermi level less than 1.03 eV above the valence-band top its energy is below zero, so it would form until it had pushed the Fermi level back."], "on_the_method": {"known_error": "This sort of defect wasn't checked systematically, but donors' levels deeper than 0.1 eV were 0.4 eV from measured ones on average, and anion vacancies' 0.6 eV; formation energies were 0.5 eV off for Schottky and Frenkel pairs, nearly all in halides, and a like calculation of neutral oxygen vacancies was 0.8 eV off."}}, "run_times": {"this_property": ["Our DFT code, r²SCAN single point (28 atoms, 18 k-points): 21 s on 4 vCPUs (Intel Xeon).", "Our DFT code, HSE06 single point with band energies (28 atoms, 18 k-points, bands at 1 k-point): 3.6 min on 32 vCPUs (Intel Xeon).", "Our DFT code, r²SCAN single point with band energies (28 atoms, 36 k-points, bands at 4 k-points): 13 s on 16 vCPUs (AMD EPYC).", "Our DFT code, r²SCAN DFPT Γ-point phonons, permittivity and Born charges with their ground state (28 atoms, 36 k-points, further k-points of its own for the field's response): 4.4 min on 16 vCPUs (Intel Xeon).", "pydefect, finite-size charge corrections, 21 runs: 2 to 4 s each on 4 vCPUs (AMD EPYC), summing to 52 s.", "Its runs, timed or not, include those on the perfect crystal, and any on an element, but not those behind its hull of competing phases."]}}